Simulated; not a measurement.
{"material": "amorphous SiO₂/largely crystalline HfO₂ with an oxide layer of 50% B and 50% Lu", "family": "dipole layers between amorphous silica and largely crystalline hafnia", "design": {"dopant": "B", "codopant": "Lu", "share": 50}, "added_cations_1e14_per_cm2": {"B": 3.63, "Lu": 3.63}, "method": "Learned potentials made this structure. NEP89 quenched the two films, and PET-MAD relaxed them, and then, with every mass set to 25 u, melted the middle of the stack at 5000 K, held it at 3200 K for 4.5 ps, cooled it to 1400 K in 9 ps and then to 100 K, and relaxed it. r²SCAN at 500 eV (PAW, Γ point, dipole correction) then relaxed it for up to 12 steps, towards 0.12 eV/Å. Atoms tagged 0 stayed where the potentials put them, and those tagged 2 moved as one body. The undoped stacks' and crystalline oxides' values were calculated beforehand in the DFT code, with the same PAW files. A threshold shift is the vacuum step of a blank, which is the same stack with a layer of HfO₂, less this stack's.", "check_against_measurements": "This method missed its check: for six elements, differences between mean shifts were 0.32 V off, where 0.25 was allowed and predicting no change gives 0.44. That supports a large change's direction, and not its size. The other quantities are unchecked. No measured shift was compared for B. No measured shift was compared for Lu.", "limits": "There is no silicon channel, gate metal or fixed charge, and the layer was put at the interface by hand. The potentials have no explicit long-range electrostatics. PET-MAD's energies favour large dipoles more than r²SCAN's do, so it probably exaggerates differences between layers. The slab's free faces can set its gap. The melt's height is fixed by an assumed volume for each oxide, which the added thickness mostly repeats.", "note": "This is one small glass. Its step scatters from glass to glass by 0.6 to 1.2 V, depending on the layer, so only the mean of many is a prediction. A state's shares are as the DFT code divides it among the atoms, and another division would give other shares.", "zero_of_the_shifts": "The blank only adds HfO₂ to HfO₂, which should shift nothing, yet its vacuum step lies 0.26 ± 0.05 V from that of the stack with no layer, for an unknown cause. So the zero of these shifts is unsure by about that much, and those from the blank were mostly more negative than the measured ones. This layer's mean shift is negative from the blank and positive from the stack with no layer, so the calculation doesn't show which way it moves a threshold.", "threshold_shift_of_all_cells_V": {"mean": -0.141, "standard_error": 0.079, "cells": 125, "mean_from_the_stack_with_no_layer": 0.133}, "r2SCAN": {"vacuum_step_hafnia_less_silica_eV": -0.798, "slab_gap_eV": 4.479, "highest_filled_state_shares": {"O": 0.95, "Si": 0.01, "Hf": 0.03, "Lu": 0.01, "B": 0.0}, "lowest_empty_state_shares": {"O": 0.4, "Si": 0.0, "Hf": 0.6, "Lu": 0.0, "B": 0.0}, "threshold_shift_V": -1.129, "largest_force_left_eV_per_angstrom": 0.067, "dopants": {"B": {"effective_coordination_number": 2.94, "oxygen_bond_angstrom": 1.372, "share_of_its_oxygens_on_Si": 0.5, "share_of_its_oxygens_on_Hf": 0.5}, "Lu": {"effective_coordination_number": 3.97, "oxygen_bond_angstrom": 2.13, "share_of_its_oxygens_on_Si": 0.67, "share_of_its_oxygens_on_Hf": 0.39}}, "Si_O_Si_bridges": 38, "oxygens_on_one_Si": 20, "O_O_bonds": 0}, "structure_from_the_learned_potentials": {"cell_angstrom": [10.5, 10.5, 29.0], "elements": "O O O O Si O O Si Si Si O O Si O O O O Si Si O O O O O Si Si O Si O O O O O Si Si Si O Si Si Si Si O O O O O O Si O O O O O O O O O O Si Si Si O O Si O O Si O O O Si O O O O O Hf O O Hf O O O O Hf O O O O O O O Hf O Hf O Hf O O Hf O O Hf Hf Hf Hf O Hf Hf O O Hf O O Hf O O O O O O Hf Hf O Hf O O O O O Hf Hf Hf O O Hf O Hf O O Hf O O O Lu Lu O O B O Lu O B O O O O O O B O O B Lu", "tags": "10110100000110001001000101100101011111111000110110010101111011101001000121111222212212211111221112221112111221121212212121112112121222221221122211111111111111111111", "positions_angstrom": [[2.621, 6.846, 10.332], [8.428, 9.501, 7.513], [1.061, 2.518, 9.886], [1.355, 4.719, 15.364], [6.46, 1.243, 6.036], [8.059, 5.284, 13.915], [7.334, 5.438, 5.753], [0.918, 10.482, 6.55], [5.293, 10.36, 8.281], [8.407, 6.592, 6.212], [3.147, 2.494, 6.119], [1.359, 7.363, 16.029], [7.047, 7.993, 11.381], [2.041, 4.934, 6.09], [6.105, 4.55, 8.003], [6.341, 0.931, 7.629], [5.102, 0.2, 9.895], [0.314, 2.493, 8.363], [7.405, 8.448, 8.208], [2.216, 9.866, 10.249], [0.814, 1.424, 7.273], [8.409, 8.034, 5.381], [5.873, 8.886, 7.82], [4.59, 5.12, 10.298], [0.693, 5.272, 6.957], [7.732, 8.696, 16.162], [0.507, 9.842, 13.626], [3.574, 0.929, 6.164], [9.287, 2.164, 8.756], [5.393, 2.739, 9.686], [3.861, 0.274, 7.64], [8.294, 8.695, 17.732], [2.281, 0.068, 5.652], [0.888, 9.514, 9.42], [3.469, 5.797, 11.244], [0.8, 5.155, 11.987], [0.302, 6.136, 13.136], [1.112, 6.678, 9.692], [9.048, 1.11, 9.972], [2.186, 5.956, 15.943], [1.038, 0.804, 13.922], [7.872, 6.982, 7.704], [10.147, 10.115, 5.602], [5.003, 0.852, 5.366], [5.578, 8.614, 11.607], [0.349, 8.052, 9.892], [0.218, 3.897, 7.622], [6.006, 1.49, 10.475], [1.491, 1.51, 12.482], [9.927, 5.966, 6.186], [1.153, 6.205, 8.185], [6.924, 6.339, 11.637], [7.592, 0.254, 5.376], [2.542, 10.191, 17.649], [3.555, 4.084, 8.13], [7.47, 0.948, 10.122], [3.953, 6.529, 12.608], [3.518, 6.186, 14.972], [0.532, 2.314, 11.444], [6.264, 4.364, 6.371], [6.832, 5.308, 12.865], [10.048, 10.394, 9.719], [0.28, 5.572, 10.524], [4.898, 4.13, 9.044], [9.542, 1.694, 11.403], [6.743, 2.852, 5.922], [3.355, 4.049, 6.504], [0.154, 3.687, 12.304], [0.94, 9.397, 7.754], [4.732, 4.597, 5.816], [8.635, 9.6, 5.903], [7.478, 8.345, 9.816], [4.525, 9.496, 21.818], [5.481, 2.292, 18.174], [5.575, 4.423, 16.542], [7.755, 5.733, 17.857], [1.082, 1.124, 16.855], [7.294, 0.75, 23.578], [1.996, 9.494, 21.612], [0.754, 2.496, 23.2], [7.294, 7.752, 23.59], [0.893, 8.032, 19.094], [7.294, 4.245, 23.584], [4.85, 4.25, 23.626], [4.428, 4.192, 18.169], [4.85, 7.744, 23.629], [4.529, 2.498, 21.813], [8.313, 7.638, 20.061], [8.057, 0.721, 19.962], [0.054, 10.026, 17.021], [3.064, 4.32, 19.872], [0.152, 1.821, 14.884], [5.999, 2.497, 23.207], [9.772, 9.496, 21.821], [9.417, 4.279, 18.085], [4.537, 0.766, 15.905], [7.112, 2.554, 19.459], [4.852, 0.749, 23.629], [7.245, 6.005, 21.629], [5.997, 9.496, 23.21], [8.032, 2.618, 17.732], [9.137, 8.033, 15.493], [1.832, 9.765, 19.508], [0.749, 5.997, 23.203], [1.615, 2.749, 19.488], [4.247, 0.698, 18.052], [0.781, 0.88, 19.43], [3.411, 7.747, 22.098], [5.993, 5.998, 23.21], [8.369, 4.21, 19.922], [5.85, 4.23, 19.661], [8.658, 7.748, 22.111], [3.352, 7.646, 19.824], [7.244, 9.498, 21.625], [6.897, 6.057, 19.58], [4.528, 5.999, 21.81], [10.106, 4.25, 23.631], [0.497, 4.378, 19.697], [2.047, 7.75, 23.576], [5.9, 10.172, 18.323], [9.774, 6.0, 21.817], [1.616, 6.018, 19.279], [7.33, 9.372, 19.463], [3.438, 0.583, 19.964], [3.414, 4.248, 22.095], [0.312, 2.778, 17.714], [4.94, 6.25, 18.611], [2.001, 2.499, 21.612], [10.493, 6.048, 17.955], [2.047, 4.244, 23.569], [7.084, 5.521, 15.904], [3.416, 0.747, 22.095], [8.662, 4.249, 22.11], [10.107, 0.748, 23.629], [9.776, 2.5, 21.817], [0.752, 9.494, 23.202], [8.25, 8.452, 12.346], [8.664, 0.748, 22.107], [2.047, 0.745, 23.566], [5.775, 7.922, 19.845], [10.37, 8.023, 17.222], [1.998, 6.003, 21.616], [10.105, 7.745, 23.634], [7.249, 2.503, 21.623], [10.124, 4.048, 14.542], [6.697, 1.555, 16.128], [2.309, 0.798, 15.061], [6.594, 2.396, 14.219], [4.622, 7.331, 19.378], [5.634, 5.688, 14.001], [9.881, 8.1, 13.51], [8.892, 4.472, 16.107], [6.307, 2.598, 12.944], [2.681, 5.546, 17.51], [6.483, 3.819, 12.29], [2.376, 4.734, 11.819], [7.409, 10.175, 15.694], [3.947, 10.406, 13.645], [2.908, 2.446, 17.907], [4.321, 6.133, 13.892], [5.786, 1.585, 12.068], [6.679, 7.488, 15.943], [3.703, 0.441, 14.839], [3.902, 9.769, 11.655]]}, "structure_after_r2SCAN": {"cell_angstrom": [10.5, 10.5, 29.0], "elements": "O O O O Si O O Si Si Si O O Si O O O O Si Si O O O O O Si Si O Si O O O O O Si Si Si O Si Si Si Si O O O O O O Si O O O O O O O O O O Si Si Si O O Si O O Si O O O Si O O O O O Hf O O Hf O O O O Hf O O O O O O O Hf O Hf O Hf O O Hf O O Hf Hf Hf Hf O Hf Hf O O Hf O O Hf O O O O O O Hf Hf O Hf O O O O O Hf Hf Hf O O Hf O Hf O O Hf O O O Lu Lu O O B O Lu O B O O O O O O B O O B Lu", "tags": "10110100000110001001000101100101011111111000110110010101111011101001000121111222212212211111221112221112111221121212212121112112121222221221122211111111111111111111", "positions_angstrom": [[2.607, 6.899, 10.307], [8.428, 9.501, 7.513], [1.108, 2.479, 9.83], [1.373, 4.486, 15.08], [6.46, 1.243, 6.036], [8.083, 5.245, 13.716], [7.334, 5.438, 5.753], [0.918, 10.482, 6.55], [5.293, 10.36, 8.281], [8.407, 6.592, 6.212], [3.147, 2.494, 6.119], [1.253, 7.13, 15.76], [7.058, 7.95, 11.3], [2.041, 4.934, 6.09], [6.105, 4.55, 8.003], [6.341, 0.931, 7.629], [5.078, 0.167, 9.89], [0.314, 2.493, 8.363], [7.405, 8.448, 8.208], [2.127, 9.858, 10.19], [0.814, 1.424, 7.273], [8.409, 8.034, 5.381], [5.873, 8.886, 7.82], [4.629, 5.182, 10.249], [0.693, 5.272, 6.957], [7.628, 8.5, 15.878], [0.583, 9.691, 13.357], [3.574, 0.929, 6.164], [9.287, 2.164, 8.756], [5.303, 2.712, 9.684], [3.861, 0.274, 7.64], [8.194, 8.497, 17.446], [2.281, 0.068, 5.652], [0.798, 9.491, 9.395], [3.487, 5.834, 11.174], [0.874, 5.076, 11.912], [0.368, 6.058, 13.036], [1.092, 6.677, 9.682], [9.006, 1.098, 9.947], [2.128, 5.756, 15.692], [1.054, 0.652, 13.726], [7.872, 6.982, 7.704], [10.147, 10.115, 5.602], [5.003, 0.852, 5.366], [5.566, 8.498, 11.46], [0.283, 8.024, 9.891], [0.218, 3.897, 7.622], [5.949, 1.471, 10.468], [1.557, 1.422, 12.352], [9.927, 5.966, 6.186], [1.153, 6.205, 8.185], [6.971, 6.288, 11.446], [7.592, 0.254, 5.376], [2.5, 9.892, 17.356], [3.555, 4.084, 8.13], [7.43, 0.986, 10.106], [3.922, 6.608, 12.528], [3.523, 6.03, 14.826], [0.576, 2.234, 11.362], [6.264, 4.364, 6.371], [6.876, 5.246, 12.655], [9.951, 10.347, 9.666], [0.32, 5.508, 10.466], [4.898, 4.13, 9.044], [9.573, 1.643, 11.366], [6.743, 2.852, 5.922], [3.355, 4.049, 6.504], [0.233, 3.611, 12.198], [0.94, 9.397, 7.754], [4.732, 4.597, 5.816], [8.635, 9.6, 5.903], [7.542, 8.388, 9.792], [4.378, 9.23, 21.511], [5.381, 2.054, 17.89], [5.499, 4.193, 16.276], [7.667, 5.527, 17.588], [1.0, 0.89, 16.651], [7.147, 0.484, 23.27], [1.849, 9.228, 21.304], [0.607, 2.231, 22.893], [7.146, 7.486, 23.282], [0.758, 7.783, 18.836], [7.146, 3.979, 23.276], [4.703, 3.984, 23.319], [4.317, 3.943, 17.868], [4.703, 7.478, 23.322], [4.382, 2.233, 21.506], [8.184, 7.375, 19.752], [7.952, 0.468, 19.67], [0.022, 9.747, 16.753], [2.943, 4.059, 19.571], [0.098, 1.607, 14.668], [5.852, 2.231, 22.899], [9.625, 9.23, 21.513], [9.311, 4.046, 17.845], [4.519, 0.609, 15.657], [6.987, 2.303, 19.182], [4.705, 0.483, 23.322], [7.098, 5.739, 21.321], [5.85, 9.23, 22.902], [7.953, 2.368, 17.486], [9.042, 7.835, 15.244], [1.74, 9.498, 19.183], [0.601, 5.731, 22.895], [1.5, 2.525, 19.194], [4.159, 0.447, 17.776], [0.705, 0.633, 19.014], [3.264, 7.481, 21.79], [5.846, 5.732, 22.902], [8.233, 3.954, 19.642], [5.725, 3.984, 19.36], [8.511, 7.482, 21.804], [3.222, 7.381, 19.511], [7.096, 9.232, 21.317], [6.755, 5.819, 19.287], [4.381, 5.733, 21.502], [9.959, 3.985, 23.324], [0.371, 4.138, 19.444], [1.9, 7.484, 23.268], [5.813, 9.938, 18.032], [9.627, 5.734, 21.509], [1.496, 5.78, 19.01], [7.22, 9.127, 19.169], [3.328, 0.32, 19.674], [3.267, 3.982, 21.787], [0.224, 2.591, 17.428], [4.823, 5.996, 18.308], [1.853, 2.233, 21.304], [10.403, 5.796, 17.668], [1.9, 3.978, 23.262], [7.008, 5.31, 15.655], [3.268, 0.481, 21.788], [8.514, 3.983, 21.802], [9.96, 0.482, 23.322], [9.629, 2.235, 21.51], [0.605, 9.228, 22.894], [8.203, 8.42, 12.308], [8.517, 0.482, 21.799], [1.9, 0.479, 23.258], [5.641, 7.691, 19.518], [10.247, 7.767, 16.968], [1.85, 5.737, 21.309], [9.958, 7.479, 23.326], [7.102, 2.237, 21.315], [10.078, 3.841, 14.365], [6.65, 1.386, 15.904], [2.286, 0.639, 14.88], [6.743, 2.444, 14.089], [4.494, 7.081, 19.064], [5.605, 5.523, 13.75], [9.905, 7.97, 13.332], [8.783, 4.222, 15.873], [6.395, 2.584, 12.817], [2.573, 5.32, 17.255], [6.613, 3.746, 12.073], [2.455, 4.707, 11.72], [7.326, 9.985, 15.406], [3.893, 10.21, 13.461], [2.792, 2.17, 17.614], [4.32, 6.057, 13.747], [5.777, 1.565, 12.06], [6.581, 7.286, 15.677], [3.66, 0.274, 14.64], [3.805, 9.512, 11.53]]}, "run_times": ["melt and quench of 2 cells with the learned potential PET-MAD, 64 runs (164 atoms): 3,859 to 5,714 s each on 4 vCPUs (AMD EPYC, Intel Xeon).", "r²SCAN relaxation, 127 runs (164 atoms): 118 to 786 s each on 16 vCPUs (AMD EPYC, Intel Xeon).", "HSE06 single point, 4 runs (164 atoms): 453 to 815 s each on 16 vCPUs (AMD EPYC, Intel Xeon)."]}